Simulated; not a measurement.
{"formula": "TlNO2", "space_group": "P3_121", "property": "point defect", "of": {"defect": "O vacancy"}, "method": {"name": "r²SCAN supercell at one k-point, searched from several starting structures in PBEsol, corrected for its size, and set against HSE06's band edges", "program": "VASP 6.6.1, with our DFT code for the band edges and the permittivity, and pydefect 0.10.1 for the correction", "known_error": "Seven anion vacancies' levels were 0.6 eV from measured ones on average; formation energies were 0.5 eV off for Schottky and Frenkel pairs, nearly all in halides, and a like calculation of neutral oxygen vacancies was 0.8 eV off."}, "notes": ["Charges from +2 to 0 were calculated, in a supercell of 72 atoms whose images lie 9.6 Å apart. There, at one mean-value k-point, away from Γ, VASP relaxed seven defect structures with PBEsol, and then, with r²SCAN, the best at each charge that the defect held. A relaxation stops, often at its first step in the second functional, once it is predicted to gain under 4 meV more in the first or 8 meV in the second, and that gain is counted. One that runs out of steps may have up to 50 meV left. The size correction (after Kumagai and Oba) uses a static permittivity of 19 to 29 by axis.", "The band edges are HSE06's, by our DFT code, 3.0 eV apart. Aligned by the mean electrostatic potential, HSE06's valence-band top lies 0.56 eV below r²SCAN's, and its conduction-band bottom 0.55 eV above r²SCAN's, whose gap is 1.85 eV with the supercell's settings. These values leave out spin–orbit coupling, which narrows the ground state's gap by 0.07 eV. Unless it is said below, a deep level stays put while those edges move, so its depth changes by that edge's shift.", "Each charge's spin was chosen at a k-point that splits degenerate levels, and in PBEsol unless another came close there, so a higher one may be the true one. Only the nearest neighbours are listed, so longer bonds may be left out.", "The remaining notes are on the crystal's structure and ground state.", "The gap in r²SCAN is typically 20 to 30% too narrow, by our tests."], "caution": "Some of these results are doubtful; see the notes after them.", "values": {"stable_charges": null, "transition_levels": null, "formation_energy_with_fermi_level_at_valence_band_top_eV": null, "formation_energy_with_fermi_level_in_mid_gap_eV": null}, "structure": {"cell": {"a": 5.564, "c": 7.343}, "sites": [["Tl", "3a", 0.2953, 0, "1/3"], ["N", "3b", 0.3103, 0, "5/6"], ["O", "6c", 0.123, 0.4933, 0.0475]], "relaxed_in": "r²SCAN", "starting_structure": "a calculated one from the Materials Project"}, "ground_state": {"method": "r²SCAN", "program": "our DFT code", "energy_above_hull_meV_per_atom": 143, "magnetic_order": "none"}, "notes_on_the_results": {"notes": ["The defect's levels aren't settled, since the perfect crystal itself gains by the distortion that the defect sets off.", "What follows is what came out all the same, and none of it is settled. Started from the distortion around one of the defect's states, the perfect supercell falls by 0.33 eV in PBEsol, and each state's energy may hold a gain of that kind. As the Fermi level rises through the gap, the defect's charge goes from +2 to +1, then 0. (+2/+1) lies 0.51 eV above the valence-band top and 2.46 eV below the conduction-band bottom. (+1/0) lies 1.53 eV above the valence-band top and 1.44 eV below the conduction-band bottom.", "At a charge of +2, one N atom nearby moves 1.2 Å, and then has 1 O at 1.15 Å. At a charge of +1, with one unpaired electron and 93% of the atoms' spin on one N and one O, its nearest N (at first 1.25 Å away) moves about 0.3 Å inwards. At a charge of 0, with two unpaired electrons and 88% of the atoms' spin on one N and one O, its nearest N (at first 1.25 Å away) moves about 0.15 Å inwards.", "Formation energy, not settled: 1.45 eV with the Fermi level in mid-gap (−0.54 eV at the valence-band top and 1.49 eV at the conduction-band bottom), with a chemical potential, counted from the element at 0 K, of −0.67 eV for O, in equilibrium with solid Tl₂O₃ from the Materials Project and solid TlNO₃ from the Materials Project. By these energies the crystal can't form from N₂ and O₂ at 1000 K and 1 bar (−1.03 eV for N and −1.10 eV for O), so, of the growths that its competing phases allow, the one that needs the least of those gases is taken, whether or not it is the best. Where the energy is below zero, the defect would form until it had moved the Fermi level. These energies put the crystal 140 meV per atom above its competing phases of other formulas, so it is taken as level with them, which narrows the chemical potentials' range or fixes them.", "At a charge of 0 the defect can capture a hole from the valence-band top, which frees 1.53 eV. Its luminescence isn't settled, since its levels aren't, so these numbers are only for information. The atoms then move, by 10.6 amu^½ Å in mass-weighted distance, and give 0.78 eV to phonons, so the emission peaks at 0.74 eV. Of that relaxation, 0.23 eV is the correction for the cell's size, mostly for the ions' polarisation beyond it. The motion and its forces are only those within the cell. By the forces that set off that motion, the phonons' mean energy is 89 meV, and so the Huang–Rhys factor is 8.8. That makes the band 0.62 eV wide at half its height in the cold, and 0.64 eV at 300 K. The two states' parabolas cross 0.18 eV up, which is the classical barrier to capture without light. Any error in HSE06's gap passes into these energies.", "No run was made at a negative charge, since the search stops where PBEsol shows no level of the defect's own for more electrons, so such a state isn't ruled out."]}, "run_times": {"this_property": ["Our DFT code, r²SCAN single point, 2 runs (12 atoms): 7 s (48 k-points) and 12 s (240 k-points) on 4 vCPUs (AMD EPYC).", "Our DFT code, HSE06 single point with band energies (12 atoms, 48 k-points, bands at 2 k-points): 33 s on 16 vCPUs (AMD EPYC).", "Our DFT code, r²SCAN single point with band energies (12 atoms, 108 k-points, bands at 4 k-points): 11 s on 4 vCPUs (AMD EPYC).", "Our DFT code, r²SCAN DFPT Γ-point phonons, permittivity and Born charges with their ground state (12 atoms, 100 k-points, further k-points of its own for the field's response): 35 s on 16 vCPUs (AMD EPYC).", "pydefect, finite-size charge corrections, 8 runs: 2 to 3 s each on 4 vCPUs, summing to 18 s.", "Its runs, timed or not, include those on the perfect crystal, and any on an element, but not those behind its hull of competing phases."]}}